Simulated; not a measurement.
{"formula": "SnSiTe3", "space_group": "P-31m", "property": "one free layer's structure and bands, and the energy to peel it off the crystal", "method": {"name": "r²SCAN+rVV10", "program": "dft", "known_error": "In our tests its exfoliation energies lay within the wide scatter of measurements for three crystals and 35% under the one measurement for a fourth, and of gapless layers only graphene has been compared, whose work function it put 0.3 eV too low."}, "notes": ["The layer's values leave out spin–orbit coupling.", "The shortest contact between the crystal's layers is Te–Te.", "The layer was relaxed with about 14 Å of vacuum between its images, keeping its symmetry, and wasn't tested for distortions or unstable vibrations. Its cell is converged to about 0.3% by its stress, with any steps made between relaxations in fixed cells.", "The space group and the ground state are the bulk crystal's, as are the sizes of the errors in the later notes, though their warnings about the method hold for the layer too."], "caution": "Some of these results are doubtful; see the notes after them.", "structure": {"free_layer": {"layer_group_in_its_standard_setting": "p-31m", "cell": {"a": 7.086, "b": 7.086, "gamma": 120.0}, "columns": ["element", "x", "y", "height_Å"], "atoms": [["Sn", 0.3333, 0.6667, 0.0], ["Sn", 0.6667, 0.3333, 0.0], ["Si", 0.0, 0.0, -1.159], ["Si", 0.0, 0.0, 1.159], ["Te", 0.0, 0.3349, -1.968], ["Te", 0.3349, 0.0, -1.968], ["Te", 0.6651, 0.6651, -1.968], ["Te", 0.0, 0.6651, 1.968], ["Te", 0.3349, 0.3349, 1.968], ["Te", 0.6651, 0.0, 1.968]], "relaxed_in": "r²SCAN+rVV10"}, "bulk_crystal": {"cell": {"a": 7.101, "c": 7.207}, "sites": [["Sn", "2c", "1/3", "2/3", 0], ["Si", "2e", 0, 0, 0.1614], ["Te", "6k", 0.3351, 0, 0.2737]], "relaxed_in": "r²SCAN+rVV10", "starting_structure": "a calculated one, made by putting other elements into a structure from the Materials Project or the Crystallography Open Database and relaxing it with the learned potential PET-OMat"}}, "values": {"exfoliation_energy_meV_per_Å2": 19.1, "exfoliation_energy_meV_per_atom": 83, "exfoliation_energy_from_a_better_stacking_meV_per_Å2": 19.7, "layer_band_gap_eV": 0.0, "layer_states_at_fermi_level_per_eV_per_atom": 0.44, "layer_work_function_eV": 4.95, "layer_magnetic_order": "none", "layer_thickness_between_outermost_nuclei_Å": 3.94, "layer_strain_when_freed_percent": -0.2, "layer_spacing_in_the_crystal_Å": 7.21, "shortest_contact_between_layers_Å": 4.02}, "ground_state": {"method": "r²SCAN+rVV10", "program": "dft", "energy_above_hull_meV_per_atom": 0, "magnetic_order": "none"}, "notes_on_the_results": {"notes": ["By an estimate from runs of rigid layers, the crystal would gain 0.6 meV/Å² by sliding its layers to another stacking."]}, "run_times": {"this_property": ["r²SCAN+rVV10 single point, 6 runs (10 atoms, 576 k-points): 9 to 23 s each on 16 vCPUs (AMD EPYC), summing to 95 s.", "r²SCAN+rVV10 single point, 2 runs (10 atoms, 64 k-points, cell with vacuum): 14 to 15 s each on 4 vCPUs (AMD EPYC).", "r²SCAN+rVV10 relaxation in a fixed cell, 3 runs (10 atoms, 64 k-points, cell with vacuum): from 9 s (4 steps) to 10 s (5 steps) on 16 vCPUs (AMD EPYC), summing to 28 s.", "r²SCAN+rVV10 single point with band energies (10 atoms, 64 k-points, bands at 54 k-points, cell with vacuum): 15 s on 16 vCPUs (AMD EPYC).", "Together these used 39 vCPU-minutes."]}}